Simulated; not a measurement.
{"formula": "Ta5RuRh4", "space_group": "P4/mmm", "property": "relaxed structure and formation energy", "method": {"name": "r²SCAN", "program": "dft", "known_error": "On alloys and other crystals with few anions or none in our tests, it missed measured formation enthalpies by 0.05 eV per atom and volumes by 1.5% on average. Its competing phases and elements may have used any of our builds. Put on one zero, their energies agreed within 0.13 meV per atom in nine of ten, but about one magnetic run in fifty ended in another state."}, "notes": ["A learned potential took the relaxation's first steps, and DFT finished it. No distortion of lower symmetry was looked for, except any that an order of spins or orbitals brings, so the crystal may be unstable against one.", "The values with spin–orbit coupling rest on a further run, with no atom moved. All the others leave it out.", "The hull is built from a list of measured and predicted phases of these elements, in the same method. Most of those were relaxed by a learned potential and then loosely by DFT, which in a few left the potential's cell as it was.", "In our tests the cohesive energies of 22 transition metals missed by 0.4 eV per atom on average, and a compound carries its elements' errors in proportion.", "The states at the Fermi level are averaged over about 0.1 eV.", "A label such as Ta1 counts that element's sites, in the structure's order.", "The formation energy is relative to bcc Ta, hcp Ru and fcc Rh.", "Our list of phases has no other structure of this formula, so none was compared."], "values": {"formation_energy_eV_per_atom": -0.448, "energy_above_hull_meV_per_atom": 58, "cohesive_energy_eV_per_atom": 7.23, "band_gap_eV": 0.0, "states_at_fermi_level_per_eV_per_atom": 0.81, "unenhanced_sommerfeld_coefficient_mJ_per_K2_per_mol_of_atoms": 1.91, "density_g_per_cm3": 15.02, "volume_Å3_per_atom": 15.67, "magnetic_order": "none", "formation_energy_with_spin_orbit_eV_per_atom": -0.452, "band_gap_with_spin_orbit_eV": 0.0, "states_at_fermi_level_with_spin_orbit_per_eV_per_atom": 0.81, "dimensions_of_bonding": 3, "is_polar": false, "nearest_neighbours_Å": {"Ta–Ru": 2.72, "Ta–Rh": 2.78}, "neighbours": {"Ta1": "8 Rh at 2.79 Å and 4 Ta at 2.89 Å [cuboctahedron]", "Ta2": "8 Rh (4 at 2.78 and 4 at 2.79 Å) and 4 Ta at 2.89 Å [cuboctahedron]", "Ta3": "4 Ru at 2.72 Å, 4 Rh at 2.78 Å and 4 Ta at 2.89 Å [cuboctahedron]", "Ru": "8 Ta at 2.72 Å and 4 Ru at 2.89 Å [cuboctahedron]", "Rh1": "8 Ta (4 at 2.78 and 4 at 2.79 Å) and 4 Rh at 2.89 Å [cuboctahedron]", "Rh2": "8 Ta (4 at 2.78 and 4 at 2.79 Å) and 4 Rh at 2.89 Å [cuboctahedron]"}, "shortest_distances_of_other_pairs_Å": {"Ru–Rh": 3.68}, "lowest_mixture_of_other_formulas": [{"formula": "TaRh2", "space_group": "I4_1/amd", "share_of_atoms": 0.48, "formation_energy_eV_per_atom": -0.633, "structure_is_from": "our own calculations"}, {"formula": "Ta3Rh", "space_group": "Pm-3n", "share_of_atoms": 0.32, "formation_energy_eV_per_atom": -0.364, "structure_is_by_analogy": true}, {"formula": "TaRu", "space_group": "P2/m", "share_of_atoms": 0.2, "formation_energy_eV_per_atom": -0.429, "structure_is_from": "our own calculations"}], "energy_above_that_mixture_meV_per_atom": 58}, "structure": {"cell": {"a": 2.894, "c": 18.708}, "sites": [["Ta", "1a", 0, 0, 0], ["Ta", "2g", 0, 0, 0.2018], ["Ta", "2g", 0, 0, 0.4042], ["Ru", "1d", 0.5, 0.5, 0.5], ["Rh", "2h", 0.5, 0.5, 0.1011], ["Rh", "2h", 0.5, 0.5, 0.3033]], "relaxed_in": "r²SCAN", "before_relaxation": {"source": "a calculated one from the Alexandria database", "space_group": "P4/mmm", "cell": {"a": 2.915, "c": 18.823}, "sites": [["Ta", "1a", 0, 0, 0], ["Ta", "2g", 0, 0, 0.2018], ["Ta", "2g", 0, 0, 0.4037], ["Ru", "1d", 0.5, 0.5, 0.5], ["Rh", "2h", 0.5, 0.5, 0.101], ["Rh", "2h", 0.5, 0.5, 0.3033]]}}, "notes_on_the_results": {"notes": ["No lower state came from starting with parallel or opposed spins. The first, coarse run had moments, which died in the relaxation."]}, "run_times": {"relaxation_and_ground_state": ["The learned potential PET-MAD, first guess at the structure, which DFT may not use (10 atoms): 15 s on 4 vCPUs (AMD EPYC).", "r²SCAN single point, 20 runs: from 13 s (10 atoms, 196 k-points, light settings) to 38 s (20 atoms, 98 k-points, spin-polarised, light settings) on 4 vCPUs (AMD EPYC), summing to 7.3 min.", "r²SCAN single point, 2 runs (20 atoms, 121 k-points, spin-polarised, light settings): 11 s each on 16 vCPUs (AMD EPYC).", "r²SCAN relaxation, 3 runs (10 atoms): from 11 s (576 k-points, 4 steps) to 16 s (242 k-points, spin-polarised, 5 steps) on 16 vCPUs (AMD EPYC), summing to 42 s.", "r²SCAN single point with band energies (10 atoms, 392 k-points, bands at 155 k-points): 11 s on 16 vCPUs (AMD EPYC).", "r²SCAN single point with density of states (10 atoms, 162 k-points, 1,296-point k-mesh for the density of states): 29 s on 4 vCPUs (AMD EPYC).", "r²SCAN+SOC single point with density of states (10 atoms, 162 k-points, 1,296-point k-mesh for the density of states): 26 s on 16 vCPUs (AMD EPYC).", "Together these used 59 vCPU-minutes."]}}